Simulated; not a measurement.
{"formula": "RuO2", "space_group": "Pa-3", "property": "relaxed structure and ground state", "method": {"name": "optB86b-vdW", "program": "VASP 6.6.1", "in_general": "The crystal is relaxed with density functional theory in VASP, a plane-wave PAW code, using optB86b-vdW, a nonlocal van der Waals functional, with spin. DFT starts from a learned potential's guess (PET-MAD or PET-OMat) where that lies near the starting structure, and from the starting structure too where the guess goes far. A few collinear magnetic orders are tried wherever a moment survives, and the relaxation keeps the starting symmetry unless such an order lowers it. All this is at 0 K, for perfectly ordered crystals, without zero-point energy, spin–orbit coupling or a Hubbard U. VASP gives the energies, forces and stresses, and our own optimiser moves the atoms and the cell, with the stress corrected for the finite cutoff."}, "structure": {"cell": {"a": 4.849}, "sites": [["Ru", "4a", 0, 0, 0], ["O", "8c", 0.3515, 0.3515, 0.3515]], "relaxed_in": "optB86b-vdW", "starting_structure": "a calculated one from the Materials Project", "before_relaxation": {"space_group": "Pa-3", "cell": {"a": 4.842}, "sites": [["Ru", "4a", 0, 0, 0], ["O", "8c", 0.3509, 0.3509, 0.3509]]}}, "values": {"volume_Å3_per_atom": 9.5, "density_g_per_cm3": 7.75, "formation_energy_eV_per_atom": -1.153, "band_gap_eV": 0.0, "magnetic_order": "none"}, "notes_on_the_results": {"notes": ["Relaxed RuO₂: space group Pa-3, 12 atoms in the primitive cell, 9.50 Å³ per atom, 7.75 g/cm³", "Neighbours: Ru has 6 O at 1.99 Å [RuO₆ octahedron, angles 82 to 98°]. O has 3 Ru at 1.99 Å. The shortest Ru–Ru distance is 3.43 Å.", "Formation energy: −1.153 eV per atom, from hcp Ru (space group P6_3/mmc) and O₂ molecules.", "Magnetism: no moments. No lower state came from starting with parallel or opposed spins.", "Band gap (optB86b-vdW): none, so it is a metal. The density of states at the Fermi level, averaged over about 0.1 eV, is 0.47 per eV per atom."]}, "run_times": {"this_calculation": ["VASP, optB86b-vdW single point, 5 runs (12 atoms): from 30 s (128 k-points, light settings) to 1.7 min (128 k-points, spin-polarised, light settings) on 16 vCPUs, summing to 5.5 min.", "VASP, optB86b-vdW single point, 3 runs (24 atoms, spin-polarised, light settings): from 2.6 min (4×4×4 k-mesh) to 3.4 min (64 k-points) on 32 vCPUs, summing to 8.9 min.", "The learned potential PET-OMat, finite-difference Hessian to precondition DFT's relaxation (12 atoms): 11 s on 4 vCPUs (Intel Xeon).", "VASP, optB86b-vdW relaxation (12 atoms, 250 k-points, 3 steps): 2.0 min on 16 vCPUs (AMD EPYC).", "VASP, optB86b-vdW single point with band energies (12 atoms, 432 k-points, bands at 69 k-points): 1.8 min on 16 vCPUs (AMD EPYC).", "Together these used 7.3 vCPU-hours."]}}